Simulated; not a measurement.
{"formula": "MgAg2Sb", "space_group": "P4/mmm", "property": "orbital make-up of the electronic states", "method": {"name": "r²SCAN, with Löwdin's projections of the states", "program": "our DFT code", "known_error": "In our tests on 61 crystals, our DFT code and VASP agreed within 0.05 eV on a centre and 1 point on a share nine times in ten, but another choice of orbitals often changes a share by 10 to 60% of itself, and typically moves a centre by 0.1 eV, or by 0.3 for an early metal's d and 0.7 for a metal's p."}, "notes": ["Our DFT code projects the states on free atoms' orbitals, made orthogonal by Löwdin's method, and our own script averages over energy, so counts and shares are approximate.", "A shell's centre is the mean energy of the middle 80% of its filled states, over all its element's atoms, and its marks are the means around their 10% and 90% points. Its count includes its share of the bonds, so a formally empty shell has one too.", "Energies are from the Fermi level, and states are counted down to −12 eV, or −17 for Sb 5s and Sb 5p. A shell may have gaps between its marks, so its centre is a mean and needn't be a level. Weight in a distant band can pull a mark far out, and the centre too.", "Densities of states are of both spins, and are converged to about 5%, except beside narrow peaks and in dips. Those at the Fermi level are averaged over about 0.1 eV, so beside a steep edge they take in its tail.", "These states are calculated without spin–orbit coupling, which would split Sb 5p."], "caution": "Some of these results are doubtful; see the notes after them.", "structure": {"cell": {"a": 4.236, "c": 4.432}, "sites": [["Mg", "1a", 0, 0, 0], ["Ag", "2e", 0, 0.5, 0.5], ["Sb", "1c", 0.5, 0.5, 0]], "relaxed_in": "r²SCAN", "starting_structure": "a calculated one from the Alexandria database"}, "values": {"filled_shells": {"Ag 4d": {"electrons_per_atom": 9.9, "centre_eV": -5.27, "lower_mark_eV": -6.2, "upper_mark_eV": -4.2}, "Sb 5s": {"electrons_per_atom": 1.8, "centre_eV": -9.7, "lower_mark_eV": -11.0, "upper_mark_eV": -3.5}, "Sb 5p": {"electrons_per_atom": 4.3, "centre_eV": -3.42, "lower_mark_eV": -6.4, "upper_mark_eV": -0.8}}, "states_at_the_fermi_level_per_eV_per_atom": 0.22, "mean_states_per_eV_per_atom_in_ranges_from_the_fermi_level": {"−1.5 to 0 eV": 0.28, "−0.3 to 0 eV": 0.22, "0 to 0.3 eV": 0.22, "0 to 1.5 eV": 0.25}, "shares_at_the_fermi_level_percent": {"Sb 5p": 46, "Ag 4d": 9, "Sb 5s": 4, "the rest": 41}, "states_at_the_fermi_level_per_eV_per_atom_of_its_element": {"Ag 4d": 0.039, "Sb 5s": 0.033, "Sb 5p": 0.4}}, "ground_state": {"method": "r²SCAN", "program": "our DFT code", "energy_above_hull_meV_per_atom": 104, "magnetic_order": "none"}, "notes_on_the_results": {"notes": ["Within 1.5 eV of the Fermi level the density of states, per eV and atom and averaged over about 0.1 eV, is highest (0.35) at the lower end of that range. Within 1.5 eV of the Fermi level it is lowest (0.22) at +0.05 eV.", "The rest of the states lies in shells that aren't named, such as most elements' outer s, or in no orbital, as between the atoms. At the Fermi level it is so large that the named shells are a poor description. Most metals' empty p shells aren't projected on, so their neighbours' counts and shares take in part of that weight."]}, "run_times": {"this_property": ["Our DFT code, r²SCAN single point with density of states (4 atoms, 648 k-points, 3,840-point k-mesh for the density of states): 35 s on 4 vCPUs (Intel Xeon)."]}}